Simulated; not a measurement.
{"series": "HCOOH* + Cl* → HCOO* + HCl* on Ir(111)", "what_changes": "the layer that covers the face", "about": "These values are gathered from the members' own records, and the series may have further members that aren't given here. A pair of members is compared in the methods that have both. The methods disagree on it if two put it in opposite orders, each by more than any stated margin, and it's otherwise too close to tell if one is within that margin. Signs are counted likewise. A percentage is null where the mean size is within the margin. Agreement between methods doesn't show that they're right.", "quantities": [{"quantity": "the top above the reactants, in eV", "methods_and_checks": ["Plane-wave PAW DFT. rev-vdW-DF2 made the structures and vibrations, from starts that learned potentials proposed, and r²SCAN+rVV10, optB88-vdW and RPBE are single points on those structures. optB88-vdW is close kin to rev-vdW-DF2, so their agreement shows little. RPBE has no dispersion, so it binds large fragments too weakly, to the slab and to each other. A star marks what is adsorbed. Energies are electronic, with no zero-point energy unless they say so. PET-MAD ran with D3 dispersion. A covered cell keeps its whole layer, and no barrier to getting through that is counted. Against 15 barriers of small molecules on Ru, Rh, Ir and NiAl, derived from measurements (three are those of functionals that match molecular beams, one of them RPBE), the mean absolute error was 0.41 eV (46% of the mean size) in rev-vdW-DF2, 0.50 (55%) in r²SCAN+rVV10, 0.35 (39%) in optB88-vdW and 0.16 (18%) in RPBE. On average rev-vdW-DF2 put the 7 from the gas 0.56 eV (77%) too low, the 5 splittings on the surface 0.29 eV (31%) too low and the 3 recombinations 0.28 eV (22%) too high. In rev-vdW-DF2, 29 differences between them of over 0.2 eV (0.87 on average) were 58% off, and 86% had the right sign. So rev-vdW-DF2 missed our pass mark (0.2 eV and 25%, with differences under 50% off and 85% right in sign). RPBE met it. Trends between faces are barely tested. No measured case had a halogen, a precursor or a large ligand, or was on Mo or a silicide. That check is of clean faces. Among spectators only two values were checked, water's binding among O on Ru and CO's barrier to burning among O on Rh (with 0.44 of a layer, against the measured 0.5), and the mean absolute error was 0.18 eV (20% of the mean size) in rev-vdW-DF2, 0.33 (37%) in r²SCAN+rVV10, 0.18 (21%) in optB88-vdW and 0.27 (30%) in RPBE. These are too few for a pass."], "members": [{"member": "none", "rev-vdW-DF2": 0.35, "r²SCAN+rVV10": 0.34, "optB88-vdW": 0.3, "RPBE": 0.44}, {"member": "Cl*, 8 in the cell, or 7.8 a nm²", "note": "Its own record lists doubts.", "rev-vdW-DF2": 0.67, "r²SCAN+rVV10": 0.52, "optB88-vdW": 0.76, "RPBE": 1.77}], "agreement": {"margin": 0.05, "all methods but RPBE": {"on_each_member's_sign": {"agree": 2, "disagree": 0}, "on_each_pair's_order": {"agree": 1, "disagree": 0}}, "all methods": {"on_each_member's_sign": {"agree": 2, "disagree": 0}, "on_each_pair's_order": {"agree": 1, "disagree": 0}}, "r²SCAN+rVV10 against rev-vdW-DF2": {"on_each_member's_sign": {"agree": 2, "disagree": 0}, "on_each_pair's_order": {"agree": 1, "disagree": 0}, "mean_difference": -0.08, "mean_absolute_difference_as_percent_of_the_mean_size": 15.7, "mean_absolute_difference_in_changes_between_members_as_percent_of_their_mean_size": 43.8}, "optB88-vdW against rev-vdW-DF2": {"on_each_member's_sign": {"agree": 2, "disagree": 0}, "on_each_pair's_order": {"agree": 1, "disagree": 0}, "mean_difference": 0.02, "mean_absolute_difference_as_percent_of_the_mean_size": 13.7, "mean_absolute_difference_in_changes_between_members_as_percent_of_their_mean_size": 43.7}, "RPBE against rev-vdW-DF2": {"on_each_member's_sign": {"agree": 2, "disagree": 0}, "on_each_pair's_order": {"agree": 1, "disagree": 0}, "mean_difference": 0.595, "mean_absolute_difference_as_percent_of_the_mean_size": 116.7, "mean_absolute_difference_in_changes_between_members_as_percent_of_their_mean_size": 315.6}}}]}